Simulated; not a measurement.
{"formula": "VBO3", "space_group": "R-3c", "property": "effective masses", "method": {"name": "r²SCAN+U without spin–orbit coupling or phonons, as the bare bands' conductivity masses, averaged over each edge's carriers at 300 K", "program": "The DFT code and BoltzTraP2 26.3.1"}, "notes": ["A carrier's mass is the harmonic mean over directions.", "The distance to the next band is the least at one k-point, among the states within 0.1 eV of the edge.", "A density-of-states mass is that of one band with both spins which would hold as many carriers.", "The moments are held in their order, which a real crystal may have lost at 300 K. Another order, even of nearly the same energy, can halve or double a heavy mass.", "These masses can depend strongly on the U, and with the same U two codes differed by a quarter in one of our tests. Real carriers in such a crystal may hop as small polarons, which are left out.", "Coordinates of k are in the reciprocal axes of the conventional cell.", "The remaining notes are on the crystal's structure and ground state.", "The measured crystal that matches it was made under high pressure, and may be only metastable at normal pressure.", "In our tests on oxides, the gap in r²SCAN with a U missed measured ones by 0.5 eV on average, and was about as often too wide as too narrow.", "r²SCAN+U can choose the wrong magnetic order, or give one to a crystal that really has none."], "caution": "Some of these results are doubtful; see the notes after them.", "structure": {"cell": {"a": 4.628, "c": 14.55}, "sites": [["V", "6b", 0, 0, 0], ["B", "6a", 0, 0, 0.25], ["O", "18e", 0.2976, 0, 0.25]], "relaxed_in": "r²SCAN+U (U = 1 eV on V)", "starting_structure": "a measured one from the Crystallography Open Database"}, "values": {"electron_mass_mₑ": 3.0, "electron_masses_by_direction_mₑ": {"in the ab plane": 4.1, "along c": 2.0}, "electron_density_of_states_mass_mₑ": 1.9, "effective_density_of_conduction_states_at_300_K_per_cm3": 6.4e+19, "conduction_bottom_at": "Γ", "distance_to_the_next_conduction_band_of_its_spin_eV": 0.7, "distance_to_the_conduction_bottom_of_the_other_spin_eV": 1.51, "hole_mass_mₑ": 6.2, "hole_masses_by_direction_mₑ": {"in the ab plane": 6.1, "along c": 6.3}, "hole_density_of_states_mass_mₑ": 12, "effective_density_of_valence_states_at_300_K_per_cm3": 1e+21, "valence_top_at": "near k = (0, 0.28, 0.75)", "distance_to_the_next_valence_band_of_its_spin_eV": 0.0, "distance_to_the_valence_top_of_the_other_spin_eV": 1.86}, "ground_state": {"method": "r²SCAN+U", "program": "dft", "energy_above_hull_meV_per_atom": 0, "magnetic_order": "ferromagnetic"}, "notes_on_the_results": {"notes": ["The gap of these bands, 1.13 eV, is well under HSE06's, 2.82, but HSE06 can overstate the gaps of such compounds, so either may be the nearer."], "on_the_method": {"known_error": "We have no test on magnets or on bands as narrow as its electrons' and holes', whose masses depend strongly on the functional and the U, and whose real carriers often hop as small polarons."}}, "run_times": {"this_property": ["r²SCAN+U single point with band energies, 6 runs (10 atoms, 8×8×8 k-mesh, spin-polarised): from 10 s (bands at 72 k-points) to 24 s (bands at 320 k-points) on 16 vCPUs, summing to 1.8 min.", "r²SCAN+U single point with band energies (10 atoms, 8×8×8 k-mesh, bands at 1 k-point, spin-polarised): 30 s on 4 vCPUs (Intel Xeon).", "BoltzTraP2, band interpolation and Boltzmann transport (10 atoms, 6 bands, 648 irreducible k-points): 46 s on 4 vCPUs (AMD EPYC).", "Together these used 34 vCPU-minutes."]}}